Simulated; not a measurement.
{"formula": "HfMn6Si6", "space_group": "P6/mmm", "property": "altermagnetism and spin splitting", "method": {"name": "r²SCAN", "program": "dft", "known_error": "Its classing of a given order agreed with a second analysis for all 137 antiferromagnets in our tests, so it is as sure as the calculated order and structure."}, "notes": ["The values leave out spin–orbit coupling.", "The remaining notes are on the crystal's structure and ground state.", "r²SCAN can give a metal moments that are too large, or that the real one lacks, and can choose the wrong order."], "values": {"is_altermagnet": false, "largest_spin_moment_within_a_sphere_μB": 2.19}, "structure": {"cell": {"a": 4.96, "c": 7.856}, "sites": [["Hf", "1a", 0, 0, 0], ["Mn", "6i", 0.5, 0, 0.2492], ["Si", "2c", "1/3", "2/3", 0], ["Si", "2d", "1/3", "2/3", 0.5], ["Si", "2e", 0, 0, 0.3453]], "relaxed_in": "r²SCAN", "starting_structure": "a calculated one, made by putting other elements into a structure from the Materials Project or the Crystallography Open Database and relaxing it with the learned potential PET-OMat"}, "ground_state": {"method": "r²SCAN", "program": "dft", "energy_above_hull_meV_per_atom": 3, "magnetic_order": "antiferromagnetic"}, "notes_on_the_results": {"notes": ["In the calculated order, spins are parallel out to 2.48 Å, and opposed in all of the Mn–Mn pairs at 3.92 Å and in none at 3.94 Å. The real crystal's pattern can be another.", "It isn't an altermagnet, since a translation takes one spin's atoms to the other's, which makes the two spins' bands the same at every k-point. None of the orders that were searched is one."]}}